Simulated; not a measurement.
{"formula": "Ca3Pt3Al", "space_group": "Cmcm", "property": "electric field gradients and quadrupole couplings", "method": {"name": "r²SCAN", "program": "dft", "known_error": "These runs use's own PAW data, which differ from the ground state's."}, "notes": ["The gradients are for atoms at rest. Vzz is the tensor's principal value of largest size. A coupling is the size of eQVzz/h, for the isotope's tabulated quadrupole moment Q (Stone, IAEA, INDC(NDS)-0833, 2021). A site's number counts its element's sites in the structure's order.", "Spin–orbit coupling is left out, which can move the gradients at and beside Pt. In our tests it moved some heavy elements' by next to nothing, and Bi's in Bi₂Se₃ by over half."], "caution": "Some of these results are doubtful; see the notes after them.", "structure": {"cell": {"a": 4.129, "b": 10.622, "c": 13.988}, "sites": [["Ca", "4c", 0, 0.0043, 0.25], ["Ca", "8f", 0, 0.2872, 0.1068], ["Pt", "4c", 0, 0.7064, 0.25], ["Pt", "8f", 0, 0.424, 0.5851], ["Al", "4a", 0, 0, 0]], "relaxed_in": "r²SCAN", "starting_structure": "a calculated one from the Alexandria database"}, "values": {"sites": {"Ca1": {"Vzz_1e21_V_per_m2": -0.33, "asymmetry": 0.2, "isotope": "43Ca", "quadrupole_coupling_size_MHz": 0.329, "highest_NQR_line_MHz": 0.07}, "Ca2": {"Vzz_1e21_V_per_m2": 2.95, "asymmetry": 0.55, "isotope": "43Ca", "quadrupole_coupling_size_MHz": 2.91, "highest_NQR_line_MHz": 0.604}, "Pt1": {"Vzz_1e21_V_per_m2": -32.7, "asymmetry": 0.82, "Vzz_axis": "along c"}, "Pt2": {"Vzz_1e21_V_per_m2": -26.3, "asymmetry": 0.79, "Vzz_axis": "towards a neighbouring Pt"}, "Al": {"Vzz_1e21_V_per_m2": 4.94, "asymmetry": 0.34, "isotope": "27Al", "quadrupole_coupling_size_MHz": 17.5, "highest_NQR_line_MHz": 5.14}}}, "ground_state": {"method": "r²SCAN", "program": "dft", "energy_above_hull_meV_per_atom": 23, "magnetic_order": "none"}, "notes_on_the_results": {"notes": ["By Löwdin's projections in the DFT code, Pt1's d orbitals hold 9.15 electrons, and dxy + dx²−y² − (dxz + dyz)/2 − dz² is +0.11, with z along the axis of Vzz; Pt2's d orbitals hold 9.13 electrons, and dxy + dx²−y² − (dxz + dyz)/2 − dz² is +0.08, with z along the axis of Vzz. These counts move charge from anions to cations, so they compare only between sites with like neighbours, and to about 0.03 electron. A positive imbalance makes Vzz more positive, but uneven p orbitals, which aren't counted, often outweigh it.", "The gradient at Pt1 and Pt2 is what is left of large parts that cancel.", "At Ca1, Ca2 and Al, a coarser mesh of k-points may change the gradient by up to a quarter, or by 0.04 × 10²¹ V/m² where it is small.", "We haven't compared a gradient at Pt1 and Pt2 with measurement, so the known error doesn't cover it.", "Where the asymmetry is near 1, Vzz's sign and axis say little."]}, "run_times": {"this_property": ["r²SCAN single point with electric field gradients (14 atoms, 648 k-points): 80 s on 4 vCPUs (Intel Xeon).", "r²SCAN single point with electric field gradients on a coarser k-mesh as a check (14 atoms, 288 k-points): 43 s on 4 vCPUs (Intel Xeon).", "r²SCAN single point (14 atoms, 288 k-points): 17 s on 16 vCPUs (AMD EPYC).", "Together these used 13 vCPU-minutes."]}}